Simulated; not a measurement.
{"formula": "Rb3Ce2MgS6", "space_group": "C2/m", "property": "plasma frequency and Fermi velocity", "method": {"name": "r²SCAN+rVV10", "program": "The DFT code and BoltzTraP2 26.3.1", "known_error": "In our tests on 28 metals, its plasma frequencies missed the measured ones by 13% in the median and were mostly too high, most of all in the magnets Fe and FeSn, at 1.7 and 2.6 times the measured."}, "notes": ["BoltzTraP2 interpolated the bands from 504 irreducible k-points. The sums over the Fermi surface are at 300 K, without spin–orbit coupling. The plasma frequency is Drude's, unscreened. All electrons are taken to have one mean free path λ, which isn't calculated. Correlations that make electrons heavier are left out.", "These are the figures of the magnetic order that is given, and can change much with that order.", "Where Ce's 4f states lie at the Fermi level, their correlation can make the real velocity and plasma frequency far lower.", "The remaining notes are on the crystal's structure and ground state.", "r²SCAN leaves the 4f electron of trivalent Ce at the Fermi level, which can make an insulator a metal. A partly filled 4f shell has several states in r²SCAN, and a calculation can end in one that is up to 0.1 eV per atom above the lowest.", "r²SCAN+rVV10 can give a metal moments that are too large, or that the real one lacks, and can choose the wrong order."], "caution": "Some of these results are doubtful; see the notes after them.", "structure": {"cell": {"a": 7.065, "b": 12.243, "c": 7.937, "beta": 107.26}, "sites": [["Rb", "2a", 0, 0, 0], ["Rb", "4g", 0, 0.3344, 0], ["Ce", "4h", 0, 0.1668, 0.5], ["Mg", "2d", 0, 0.5, 0.5], ["S", "4i", 0.2373, 0, 0.6912], ["S", "8j", 0.2274, 0.3369, 0.6925]], "relaxed_in": "r²SCAN+rVV10", "starting_structure": "a calculated one from the Alexandria database"}, "values": {"plasma_frequency_eV": 0.14, "rms_fermi_velocity_1e5_m_per_s": 0.12, "resistivity_times_mean_free_path_1e-16_ohm_m2": 335, "lowest_plasma_frequency_eV": 0.03, "highest_plasma_frequency_eV": 0.17, "resistivity_times_mean_free_path_along_best_axis_1e-16_ohm_m2": 224, "resistivity_times_mean_free_path_along_worst_axis_1e-16_ohm_m2": null, "spin_polarisation_of_current_percent": 100}, "ground_state": {"method": "r²SCAN+rVV10", "program": "dft", "energy_above_hull_meV_per_atom": 13, "magnetic_order": "ferromagnetic", "kind_of_order_is_decided_in_this_method": false}, "notes_on_the_results": {"notes": ["The plasma frequency is 0.17 eV along a, 0.17 along b and 0.03 normal to the ab plane, with a root mean square of 0.14.", "The resistivity times λ is 224 × 10⁻¹⁶ Ω m² along a, 229 along b and 7100 normal to the ab plane, with a harmonic mean of 335. A product of over 999 isn't given as a value, since it is only rough, and the k-mesh's noise can make it far too low.", "The mean plasma frequency is 0.14 eV for the majority spin and 0.00 eV for the minority spin, which add in squares. In these sums the two spins have 1.28 and 0.00 states per eV and atom. With one relaxation time, the current's spin polarisation is 100%, in favour of the majority spin.", "A plasma frequency under 0.2 eV may be mostly the k-mesh's noise.", "The remaining notes are on the crystal's structure and ground state.", "The magnetic order is undecided, since the lowest states are too close to rank with confidence.", "The magnetic order is in doubt, since the runs that ranked the orders may have filled the orbitals differently.", "The ground state's Fermi level lies less than 0.1 eV above a gap of about 1.3 eV, with 1 electron between them for every 12 atoms, and less than 0.1 eV below a gap of about 0.6 eV, with 1 hole between them for every 12 atoms."]}, "run_times": {"this_property": ["r²SCAN+rVV10 single point with band energies, 8 runs (12 atoms, 294 k-points, spin-polarised): from 24 s (bands at 214 k-points) to 64 s (bands at 77 k-points) on 16 vCPUs, summing to 5.7 min.", "BoltzTraP2, band interpolation and Boltzmann transport, 3 runs (12 atoms, 2 bands): from 2 s (77 irreducible k-points) to 2 s (504 irreducible k-points) on 4 vCPUs (Intel Xeon), summing to 6 s.", "Together these used 92 vCPU-minutes."]}}